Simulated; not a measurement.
{"formula": "HfCuGe2", "space_group": "P4/nmm", "property": "phonon-limited electrical resistivity", "method": {"name": "Harmonic phonons and their coupling to the electrons by linear response in PBEsol, with spin–orbit coupling, and then the Boltzmann equation, whose result our own script scales to the converged plasma energy", "program": "dft", "known_error": "In our tests on 16 heavy metals it gave 0.6 to 1.3 times the measured resistivities, and typically 0.85 times."}, "notes": ["The mesh of phonons stands for a supercell 11 Å wide. The electrons' smearing of 0.4 eV, with which the phonons were calculated, can hide a weak charge-density wave. For the sums over the Fermi surface, the phonons and their coupling were interpolated onto a much denser mesh.", "The resistivity that is given without an axis is the inverse of the conductivity's mean over directions, the mean free path is a mean too, and the plasma energy a root mean square.", "The mean free path isn't scaled to the converged plasma energy, and its convergence with the mesh for the Fermi surface wasn't checked. With an eighth of the points on the mesh for the Fermi surface, the resistivity comes out within 1%, and the wire's differs by under 1%. The full mesh's density of states is within 3% of the converged one. The phonons' own mesh wasn't refined. At q = (0.5, 0, 0), q = (0.5, 0, 0.5), q = (0.5, 0.5, 0) and q = (0.5, 0.5, 0.5) in the reciprocal axes of the cell that is given, where a distortion would double the primitive cell, the phonons are merely interpolated, so an instability there could be missed.", "In our tests on 19 superconductors, which were without spin–orbit coupling, λ in PBEsol missed the value inferred from experiment by a factor of 1.4 on average.", "It's in PBEsol since we don't run r²SCAN's linear response with spin–orbit coupling."], "caution": "Some of these results are doubtful; see the notes after them.", "values": {"resistivity_300K_microohm_cm": 22, "resistivity_by_axis_300K_microohm_cm": {"a": 18, "c": 33}, "resistivity_rise_300K_percent_per_K": 0.36, "resistivity_77K_microohm_cm": 3.3, "resistivity_of_8nm_wire_along_best_of_three_axes_300K_microohm_cm": 35, "current_weighted_mean_free_path_300K_nm": 7.2, "drude_lifetime_300K_fs": 10, "electronic_thermal_conductivity_by_wiedemann_franz_300K_W_per_m_K": 34, "plasma_energy_eV": 4.7, "plasma_energy_by_axis_eV": {"a": 5.1, "c": 3.8}, "root_mean_square_fermi_speed_1e6_m_per_s": 0.57, "states_of_both_spins_at_fermi_level_per_eV_per_atom": 0.41, "electron_phonon_coupling_lambda": 0.42, "transport_electron_phonon_coupling": 0.42, "phonon_energy_below_which_half_of_the_transport_coupling_lies_meV": 17, "phonon_energy_below_which_half_of_the_resistivity_at_77K_lies_meV": 15}, "structure": {"origin_choice": 2, "cell": {"a": 3.766, "c": 9.101}, "sites": [["Hf", "2c", 0.25, 0.25, 0.2627], ["Cu", "2a", 0.75, 0.25, 0], ["Ge", "2b", 0.75, 0.25, 0.5], ["Ge", "2c", 0.25, 0.25, 0.8258]], "relaxed_in": "r²SCAN", "starting_structure": "a calculated one from the Materials Project"}, "ground_state": {"method": "r²SCAN", "program": "dft", "energy_above_hull_meV_per_atom": 0, "magnetic_order": "none"}, "notes_on_the_results": {"notes": ["The values aren't for the structure given, but for the one to which it relaxes again in PBEsol without spin–orbit coupling, where its volume is 2.0% smaller.", "The density of states is averaged over much less than 0.1 eV, and a mean over that range differs from it.", "In μΩ cm, the resistivity is 1207 times the transport coupling, λ_tr, over the square of the plasma energy in eV, times 0.96 for how fully 300 K excites the phonons, and times 0.97 for the rest: the current favours the states that scatter least, and the bands change within kT of the Fermi level. The rise with temperature and the value at 77 K are by Ziman's formula, which at 77 K lay 10 to 80% above the full Boltzmann equation in our tests.", "The wire is a square one along a, the best of three directions at right angles, whose walls scatter every electron diffusely. Wires in other directions may differ: in our two tests on cubic metals, they gave up to 7% more in NiAl, and about twice as much in ReO₃."]}, "run_times": {"this_property": ["PBEsol single point, 2 runs (8 atoms): 5 s (72 k-points) and 13 s (726 k-points) on 4 vCPUs (AMD EPYC).", "PBEsol relaxation (8 atoms, 294 k-points, 6 steps): 13 s on 4 vCPUs (AMD EPYC).", "PBEsol+SOC DFPT electron–phonon coupling with its ground state, Boltzmann resistivity and Eliashberg equations (8 atoms, 486 k-points, 18-point q-mesh, 9,216-point fine k- and q-mesh): 84 min on 60 vCPUs (AMD EPYC).", "Together these used 84 vCPU-hours."]}}